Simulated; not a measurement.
{"formula": "K5InBr6", "space_group": "C2/m", "property": "relaxed structure and formation energy", "method": {"name": "r²SCAN+rVV10", "program": "dft"}, "notes": ["A learned potential took the relaxation's first steps, and DFT finished it. No distortion of lower symmetry was looked for, except any that an order of spins or orbitals brings, so the crystal may be unstable against one.", "The hull is built from a list of measured and predicted phases of these elements, in the same method. Most of those were relaxed by a learned potential and then loosely by DFT, which in a few left the potential's cell as it was.", "A label such as K1 counts that element's sites, in the structure's order.", "The formation energy is relative to bcc K, fcc In and solid Br₂.", "Our list of phases has no other structure of this formula, so none was compared.", "The gap of a halide in r²SCAN+rVV10 is typically 25 to 35% too narrow, by our tests."], "values": {"formation_energy_eV_per_atom": -1.76, "energy_above_hull_meV_per_atom": 13, "cohesive_energy_eV_per_atom": 3.11, "band_gap_eV": 3.8, "gap_is_direct": true, "least_direct_gap_eV": 3.8, "density_g_per_cm3": 3.12, "volume_Å3_per_atom": 35.08, "magnetic_order": "none", "dimensions_of_bonding": 3, "is_polar": false, "nearest_neighbours_Å": {"K–Br": 3.25, "In–Br": 3.29}, "neighbours": {"K1": "6 Br (2 at 3.25 and 4 at 3.27 Å) [KBr₆ octahedron]", "K2": "6 Br (2 at 3.26 and 4 at 3.27 Å) [KBr₆ octahedron]", "K3": "6 Br at 3.27 Å [KBr₆ octahedron]", "In": "6 Br (2 at 3.29 and 4 at 3.30 Å) [InBr₆ octahedron]", "Br1": "5 K (1 at 3.25, 2 at 3.26 and 2 at 3.27 Å) and 1 In at 3.29 Å", "Br2": "5 K at 3.27 Å and 1 In at 3.30 Å"}, "lowest_mixture_of_other_formulas": [{"formula": "KBr", "space_group": "Fm-3m", "share_of_atoms": 0.833, "formation_energy_eV_per_atom": -1.979, "structure_is_from": "the Materials Project"}, {"formula": "InBr", "space_group": "Cmcm", "share_of_atoms": 0.167, "formation_energy_eV_per_atom": -0.741, "structure_is_from": "the Materials Project"}], "energy_above_that_mixture_meV_per_atom": 13}, "structure": {"cell": {"a": 8.022, "b": 13.887, "c": 8.015, "beta": 109.48}, "sites": [["K", "2a", 0, 0, 0], ["K", "4g", 0, 0.3352, 0], ["K", "4h", 0, 0.1672, 0.5], ["In", "2d", 0, 0.5, 0.5], ["Br", "4i", 0.2472, 0, 0.7504], ["Br", "8j", 0.2479, 0.168, 0.248]], "relaxed_in": "r²SCAN+rVV10", "before_relaxation": {"source": "a calculated one from the Alexandria database", "space_group": "C2/m", "cell": {"a": 8.2, "b": 14.196, "c": 8.192, "beta": 109.47}, "sites": [["K", "2a", 0, 0, 0], ["K", "4g", 0, 0.3349, 0], ["K", "4h", 0, 0.1672, 0.5], ["In", "2d", 0, 0.5, 0.5], ["Br", "4i", 0.2483, 0, 0.7495], ["Br", "8j", 0.2491, 0.1673, 0.2486]]}}, "notes_on_the_results": {"notes": ["The relaxed crystal is itself among the listed phases, one from Alexandria.", "No moments survive from a start with parallel spins.", "The band gap is direct, at the zone-boundary point k = (0, 0, 0.5). Here k is in the reciprocal axes of the conventional cell."], "on_the_method": {"known_error": "On compounds with a large volume per atom in our tests, it missed measured formation enthalpies by 0.06 eV per atom and volumes by 1.7% on average. Its competing phases and elements may have used any of our builds. Put on one zero, their energies agreed within 0.13 meV per atom in nine of ten, but about one magnetic run in fifty ended in another state."}}, "run_times": {"relaxation_and_ground_state": ["The learned potential PET-MAD, first guess at the structure, which DFT may not use (12 atoms): 12 s on 4 vCPUs (AMD EPYC).", "r²SCAN+rVV10 single point (12 atoms, 3×3×3 k-mesh, spin-polarised): 20 s on 4 vCPUs (Intel Xeon).", "r²SCAN+rVV10 relaxation, 2 runs (12 atoms): 6 s (3×3×3 k-mesh, 5 steps) and 7 s (96 k-points, 2 steps) on 16 vCPUs.", "r²SCAN+rVV10 single point with band energies, 2 runs (12 atoms, 3×3×3 k-mesh): 9 s (bands at 36 k-points) and 17 s (bands at 77 k-points) on 16 vCPUs (Intel Xeon).", "Together these used 13 vCPU-minutes."]}}